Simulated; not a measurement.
{"formula": "SrI2", "space_group": "Pnma", "property": "orbital make-up of the electronic states", "method": {"name": "r²SCAN+rVV10, with Löwdin's projections of the states", "program": "our DFT code", "known_error": "In our tests on 61 crystals, our DFT code and VASP agreed within 0.05 eV on a centre and 1 point on a share nine times in ten, but another choice of orbitals often changes a share by 10 to 60% of itself, and typically moves a centre by 0.1 eV, or by 0.3 for an early metal's d and 0.7 for a metal's p."}, "notes": ["Our DFT code projects the states on free atoms' orbitals, made orthogonal by Löwdin's method, and our own script averages over energy, so counts and shares are approximate.", "A shell's centre is the mean energy of the middle 80% of its filled states, over all its element's atoms, and its marks are the means around their 10% and 90% points. Its count includes its share of the bonds, so a formally empty shell has one too.", "Energies are from the valence-band top, and states are counted down to −17 eV. A shell may have gaps between its marks, so its centre is a mean and needn't be a level. Weight in a distant band can pull a mark far out, and the centre too.", "The shares of the highest filled and the lowest empty state are means over any states that are degenerate with them. Those within 0.3 eV can differ, since a flatter band nearby can outweigh that state.", "The rest of the states lies in shells that aren't named, such as most elements' outer s, or in no orbital, as between the atoms. Most metals' empty p shells aren't projected on, so their neighbours' counts and shares take in part of that weight.", "The empty d shell of Sr is projected on for the shares, and not for the counts.", "The d shell of Sr is wide enough to take in part of the neighbours' states, so its weight in the filled states can be too high.", "These states are calculated without spin–orbit coupling, which would split I 5p.", "The remaining notes are on the crystal's structure and ground state.", "The gap of a halide in r²SCAN+rVV10 is typically 25 to 35% too narrow, by our tests.", "With spin–orbit coupling a gap in r²SCAN+rVV10 is usually too narrow, so it needn't be nearer the real one than the gap without."], "values": {"filled_shells": {"I 5p": {"electrons_per_atom": 5.7, "centre_eV": -1.27, "lower_mark_eV": -2.3, "upper_mark_eV": -0.4}}, "shares_within_0.3_eV_of_the_valence_band_top_percent": {"I 5p": 95, "Sr 4d": 4, "the rest": 1}, "shares_within_0.3_eV_of_the_conduction_band_bottom_percent": {"Sr 4d": 75, "I 5p": 5, "the rest": 20}, "shares_of_the_highest_filled_state_percent": {"I 5p": 97, "Sr 4d": 2, "the rest": 1}, "shares_of_the_lowest_empty_state_percent": {"Sr 4d": 71, "I 5p": 4, "the rest": 26}}, "structure": {"cell": {"a": 12.339, "b": 4.886, "c": 8.42}, "sites": [["Sr", "4c", 0.1712, 0.25, 0.13], ["I", "4c", 0.3808, 0.25, 0.8816], ["I", "4c", 0.3931, 0.25, 0.3726]], "relaxed_in": "r²SCAN+rVV10", "starting_structure": "a measured one from the Crystallography Open Database"}, "ground_state": {"method": "r²SCAN+rVV10", "program": "our DFT code", "energy_above_hull_meV_per_atom": 0, "magnetic_order": "none"}, "run_times": {"this_property": ["Our DFT code, r²SCAN+rVV10 single point with density of states, 2 runs (12 atoms, 45 k-points, 420-point k-mesh for the density of states): 32 to 38 s each on 16 vCPUs (AMD EPYC).", "Of these, the runs added for the analysis of the shells (methods run: r²SCAN+rVV10) used 10 vCPU-minutes.", "Of these, the runs added for the analysis of the band edges (methods run: r²SCAN+rVV10) used 8.5 vCPU-minutes.", "A calculation may also rest on runs that weren't added for it."]}}